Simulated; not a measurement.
{"formula": "LiNpS2", "space_group": "I4_1/amd", "property": "Bader charges", "method": {"name": "r²SCAN, with Bader's analysis of the density", "program": "our DFT code", "known_error": "In our tests on over 100 crystals, our DFT code's and VASP's mean charges of an element differed by 0.01 e in the median, and by about 0.3 e at most, in perchlorates, where our DFT code's match a calculation with all the electrons."}, "notes": ["A Bader charge is not an oxidation state: in a salt it's usually smaller, and in an alloy it also counts how the atoms share the space.", "Our own script averages the atoms' charges, and gives any maximum of the density on a bond between two like atoms of a non-metal or metalloid to those atoms.", "The values leave out spin–orbit coupling.", "The remaining notes are on the crystal's structure and ground state.", "A partly filled 5f shell has several states in r²SCAN, and a calculation can end in one that is up to 0.1 eV per atom above the lowest, with another gap and another ranking of the magnetic orders.", "The ground state's moments on neptunium are the spins alone, without the orbital moments that spin–orbit coupling brings. The real moments on neptunium, and their order, may be quite different, or they may vanish.", "r²SCAN puts the filled 5f levels of neptunium too high and the empty ones too low, so the real gap may be much wider than r²SCAN's.", "With spin–orbit coupling a gap in r²SCAN is usually too narrow, so it needn't be nearer the real one than the gap without.", "r²SCAN can choose the wrong magnetic order, or give one to a crystal that really has none."], "caution": "The crystal's structure or ground state is in some doubt; see the notes after the results.", "structure": {"origin_choice": 2, "cell": {"a": 5.575, "c": 11.41}, "sites": [["Li", "4a", 0, 0.75, 0.125], ["Np", "4b", 0, 0.25, 0.375], ["S", "8e", 0, 0.25, 0.1292]], "relaxed_in": "r²SCAN", "starting_structure": "a calculated one from the Alexandria database"}, "values": {"mean_charges_e": {"Li": 0.92, "Np": 1.87, "S": -1.39}, "mean_basin_volumes_Å3": {"Li": 4.2, "Np": 20.6, "S": 32.0}}, "ground_state": {"method": "r²SCAN", "program": "our DFT code", "energy_above_hull_meV_per_atom": 36, "magnetic_order": "ferromagnetic", "kind_of_order_is_decided_in_this_method": false}, "notes_on_the_results": {"notes": ["The remaining notes are on the crystal's structure and ground state.", "A distortion to a lower symmetry strains the crystal by up to 0.4%, which is averaged out in the structure that is given."]}, "run_times": {"this_property": ["Our DFT code, r²SCAN single point with Bader charges (16 atoms, 120 k-points, spin-polarised): 82 s on 16 vCPUs (Intel Xeon)."]}}